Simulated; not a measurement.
{"formula": "MgHf3Pt2", "space_group": "Pmc2_1", "property": "plasma frequency and Fermi velocity", "method": {"name": "r²SCAN", "program": "The DFT code and BoltzTraP2 26.3.1", "known_error": "In our tests on 28 metals, its plasma frequencies missed the measured ones by 13% in the median and were mostly too high, most of all in the magnets Fe and FeSn, at 1.7 and 2.6 times the measured."}, "notes": ["BoltzTraP2 interpolated the bands from 380 irreducible k-points. The sums over the Fermi surface are at 300 K, without spin–orbit coupling. The plasma frequency is Drude's, unscreened. All electrons are taken to have one mean free path λ, which isn't calculated. Correlations that make electrons heavier are left out."], "values": {"plasma_frequency_eV": 2.28, "rms_fermi_velocity_1e5_m_per_s": 2.62, "resistivity_times_mean_free_path_1e-16_ohm_m2": 29.0, "lowest_plasma_frequency_eV": 1.71, "highest_plasma_frequency_eV": 2.92, "resistivity_times_mean_free_path_along_best_axis_1e-16_ohm_m2": 20.6, "resistivity_times_mean_free_path_along_worst_axis_1e-16_ohm_m2": 39.6}, "structure": {"cell": {"a": 4.511, "b": 8.08, "c": 6.575}, "sites": [["Mg", "2a", 0, 0.0698, 0], ["Hf", "2a", 0, 0.3202, 0.3714], ["Hf", "2b", 0.5, 0.1664, 0.6819], ["Hf", "2b", 0.5, 0.4305, 0.0391], ["Pt", "2a", 0, 0.356, 0.7699], ["Pt", "2b", 0.5, 0.1583, 0.2799]], "relaxed_in": "r²SCAN", "starting_structure": "a calculated one from the Alexandria database"}, "ground_state": {"method": "r²SCAN", "program": "dft", "energy_above_hull_meV_per_atom": 28, "magnetic_order": "none"}, "notes_on_the_results": {"notes": ["The plasma frequency is 2.92 eV along a, 2.04 along b and 1.71 along c, with a root mean square of 2.28. On their own k-mesh, these sums have 0.58 states per eV and atom at the Fermi level.", "The resistivity times λ is 20.6 × 10⁻¹⁶ Ω m² along a, 33.7 along b and 39.6 along c, with a harmonic mean of 29.0."]}, "run_times": {"this_property": ["r²SCAN single point with band energies, 5 runs (12 atoms, 200 k-points): from 23 s (bands at 60 k-points) to 50 s (bands at 320 k-points) on 16 vCPUs (AMD EPYC), summing to 3.2 min.", "BoltzTraP2, band interpolation and Boltzmann transport, 3 runs (12 atoms, 7 bands): from 3 s (60 irreducible k-points) to 3 s (380 irreducible k-points) on 4 vCPUs (AMD EPYC), summing to 9 s.", "Together these used 52 vCPU-minutes."]}}